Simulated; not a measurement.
{"title": "A matched pair for the selective deposition of Co: Co(CO)₃(NO), with aniline as the inhibitor, on Cu(111) and on SiO₂", "precursor": "Co(CO)₃(NO) [tricarbonyl(nitrosyl)cobalt]", "inhibitor": "aniline", "co-reactant": "H₂ [hydrogen]", "series": ["Selective deposition: Co(CO)₃(NO) [tricarbonyl(nitrosyl)cobalt], after aniline, on two surfaces. The first is each member in turn, and the second is amorphous SiO₂ with 4.1 OH per nm²", "Selective deposition: each precursor, after aniline, on two surfaces. The first is bare Cu(111), and the second is amorphous SiO₂ with 4.1 OH per nm²"], "method": "Plane-wave PAW DFT, on periodic slabs. Learned potentials quenched any glass and proposed the poses and paths, and r²SCAN+rVV10 refined the lowest, so it gives the structures, bond lengths and charges. The other functionals' energies are single points on those structures, with hybrids only where the slab has a gap. A lower pose or path may exist, and only a few sorts of first reaction were searched. On a layer those were up to three sorts at what is left of the surface, and one attack on the inhibitor.", "known_errors": "Such calculations failed our test of whether they predict a measured selectivity. A kinetic rule, which we fixed beforehand, turned their energies into a call of growth on one surface, on the other, or with no selectivity. It was right for 22 of 50 published cases (44%), where always saying “no selectivity” is right for 25. Of the 25 selective cases it got 6 and had 3 backwards, and it called 9 of the other 25 selective. Where all the functionals agreed it was right for 19 of 38. On 24 further cases it got 11, as does that same guess. This tests the slabs, the energies and that rule together, and says nothing of any one energy's accuracy. The simpler comparisons of rates that are given here weren't tested themselves, and neither they nor the methods' agreement should be read as a forecast of whether or where a film grows. Each surface is one small, ideal patch, which is taken to stay as it is. A rate is that of the most reactive site that was found, however scarce, so a face with few such sites can seem as reactive as one with many. Steps, grain boundaries, dirt, later reactions, the precursor's decomposition in the gas and the growth of nuclei are left out, so a ratio of first steps' rates isn't a film's selectivity. This method's transition states missed our check against measurements: r²SCAN+rVV10 put 18 of 19, mostly of small molecules on silicon and metals, lower against the gas than experiments do, and was off by 0.38 eV on average (76% of their mean size, or 3.7 decades in a rate at 250 °C), and rev-vdW-DF2 by 0.30 eV (59%). A second check judged r²SCAN+rVV10's mean errors by pass marks that we fixed beforehand. Its measurements are mostly of small molecules, and its desorptions mostly of weakly bound ones, near 200 K. The 55 free-energy barriers to desorption from metals were 22% off, mostly too high, which passes, but is no better than guessing one value for all (rev-vdW-DF2 was 30% off, mostly too low, and misses). Without Au and Ag r²SCAN+rVV10's error is 32%, which would miss. The 31 on bare oxides and graphite were 18% off, which passes (rev-vdW-DF2 was 29% off, and misses). The 20 prefactors of desorption were 1.5 decades off, mostly too high, which only just passes, but is no better than guessing one value for all. The 16 free-energy barriers to a first reaction on metals were 26% off, mostly too low, which misses (rev-vdW-DF2 was 26% off, mostly too low, and misses). The 14 free-energy barriers to a layer's decomposition on metals were 51% off, mostly too high, which misses, and is no better than guessing one value for all (rev-vdW-DF2 was 50% off, and misses). The worst was four times too high, in a perfect layer that left its fragments no free site, and 3 more layers gave no value. The 10 chances that a precursor reacts at a collision were 4.2 decades off, too high in 8, which misses, and is no better than guessing one value for all (rev-vdW-DF2 was 4.0 decades off, too high in 8, and misses). About half of those references are our estimates from the dose that saturates a face, whereas the calculation is for its best site. The 12 chances that H₂ or CH₄ reacts at a collision with a metal were 1.6 decades off, too high in 12, which passes (rev-vdW-DF2 was 1.0 decades off, too high in 10, and passes). The 43 full layers' densities were 27% off, which misses. On metals the outcome was right for 42 of 43 molecules that react on heating, and 18 of 27 that leave whole, which misses. Another 5 of its slowest cases hadn't ended. No rate was checked for a precursor of Mo, Ru or Hf, on a native oxide, or for any precursor on a layer. The SiO₂ slab isn't in its lowest form. The values here count from the slab as it was prepared, unless they say otherwise.", "definitions": "Energies are electronic ones, in eV, with no zero-point term. A binding energy, a top and a reaction energy count from the surface and the molecule apart, and are negative where they lie lower. A reaction's top is its highest saddle, or what stands in for one, and its products may lie higher still. Its barrier is that top above the whole molecule's bound state, as it's given. No barrier was searched between that state and the gas or a path's start, so the desorption barrier is taken as the binding's size. A reaction's values are those of the site where its path was followed, and its product may lie lower at another. A table of the fastest reaction's rates takes each method's own fastest at each temperature. But on a layer each reaction's way in from the gas was followed too, and gives the top where it's the harder step. A layer's loss counts from the intact layer, with any co-reactant apart. It's that of one of the better-held molecules, so a weaker one may go sooner, and the last ones later. A method that has no value for it is given r²SCAN+rVV10's in the fates. Those and the uptakes are a freshly dosed layer's, before any co-reactant. A star marks what is bound to the surface, and ·H a molecule or ligand that has taken up a hydrogen.", "rates": {"about": "Rates are by transition-state theory, from each named method's energies on r²SCAN+rVV10's structures, with a value for each temperature. The spread is the range of the methods' logarithms. rev-vdW-DF2 and optB88-vdW are close kin, so their agreement shows little. Gases are ideal, with their translation, rigid rotation, symmetry number and spin. Calculated vibrations are r²SCAN+rVV10's harmonic ones, of the whole molecule and of the surface's light atoms that it engages. A small imaginary one counts as real, and any under 50 cm⁻¹ is raised to that. Vibrations from the clean face are r²SCAN+rVV10's harmonic ones for the same sort of state without the inhibitor, so they leave out any entropy that crowding takes. Estimated vibrations come from a rule of ours, which turns a gas's rigid motions into soft vibrations and is fitted to calculated ones, so their prefactors are only typical ones. On 919 calculated states, most of them outside that fit, it misses the free energy's thermal part by 12% on average (about 13-fold in a rate at 280 °C), and by far more with bulky ligands, so it's shifted to match a like calculated state where there is one. Every site is taken to cover 0.2 nm², to match the calculated one, to ignore its neighbours and to trap each molecule that strikes it while it's empty. Desorption follows from that by detailed balance. “At once” marks a constant over kT/h, about 10¹³ s⁻¹, where this theory fails and no spread is given. A reaction's rate is how fast an unreacted site is converted for good, if that were its only reaction. A product can fall back until its by-product leaves, or until a further step uses it up, which is assumed to take a second. Only the time that a site spends unreacted is counted, so a rate can exceed that step's. A layer's group that leaves as a molecule counts as lost only once it's in the gas. An H atom that splits off an arriving molecule on a metal is assumed not to return. The rate includes the wait for a molecule, so it can't exceed the collisions, and methods that all reach that limit may still differ on the barrier. Tunnelling, other conformers and a weakly bound molecule's free gliding are left out, so the spread isn't the whole error. These are single steps on an ideal face, and not rates of growth.", "celsius": [150, 250, 350], "pressures_Pa": {"precursor": 10, "inhibitor": 100, "co-reactant": 100}}, "surfaces": {"Cu(111)": {"is": "bare Cu(111)", "work_function_eV": {"r²SCAN+rVV10": 4.93}}, "SiO₂": {"is": "amorphous SiO₂ with 4.1 OH per nm²", "note": "This is one patch of 1.5 nm² of one glass, whose sites differ from each other and from other patches'. It has strained small rings, and hollows about 5 Å deep.", "slab's_band_edges_from_the_vacuum_eV": {"r²SCAN+rVV10": {"highest_filled": -8.15, "lowest_empty": -1.93}, "HSE06-D3(BJ)": {"highest_filled": -9.09, "lowest_empty": -1.75}}}}, "precursor_on_the_clean_surfaces": {"SiO₂": {"cell": "1.45 nm², 101 atoms before the gas, 1×1 k-points and 540 eV", "whole_molecule": {"held_by": "1 hydrogen bond between its O and the face's H", "shortest_distances_Å": {"its O to the face's H": 1.9}, "bader_charge_of_the_bound_molecule_e": 0.01, "binding_energy_eV": {"r²SCAN+rVV10": -0.7, "rev-vdW-DF2": -0.58, "optB88-vdW": -0.87, "HSE06-D3(BJ)": -0.76, "ωB97M-V": -0.69, "spread": "0.29 eV (41%)"}, "vibrations": "calculated", "desorption": {"log10_prefactor_per_second_at_250_C": 17.6, "log10_rate_constant_per_second": {"r²SCAN+rVV10": [10.5, 11.9, 12.8], "rev-vdW-DF2": [12.0, "at once", "at once"], "optB88-vdW": [8.6, 10.3, 11.5], "HSE06-D3(BJ)": [9.9, 11.4, 12.4], "ωB97M-V": [10.6, 12.0, 12.9], "spread": [3.4, null, null]}}}, "fastest_reaction_by_r²SCAN+rVV10_at_250_C": {"equation": "Co(CO)₃(NO) → Co(CO)₂(NO)* + CO", "sort": "loss of its CO to the gas", "lengths_at_its_top_Å": {"Co–C, parting": 2.87, "Co–O, forming": 2.42}, "barrier_eV": {"r²SCAN+rVV10": 1.59, "rev-vdW-DF2": 1.5, "optB88-vdW": 1.44, "HSE06-D3(BJ)": 1.38, "ωB97M-V": 1.09, "spread": "0.50 eV (31%)"}, "top_eV": {"r²SCAN+rVV10": 0.89, "rev-vdW-DF2": 0.92, "optB88-vdW": 0.57, "HSE06-D3(BJ)": 0.62, "ωB97M-V": 0.4, "spread": "0.52 eV (58%)"}, "reaction_energy_with_the_by_product_in_the_gas_eV": {"r²SCAN+rVV10": 0.9, "rev-vdW-DF2": 0.9, "optB88-vdW": 0.66, "HSE06-D3(BJ)": 0.65, "ωB97M-V": 0.47, "spread": "0.43 eV (48%)"}, "desorption_barrier_of_the_by_product_eV": {"r²SCAN+rVV10": 0.12, "rev-vdW-DF2": 0.09, "optB88-vdW": 0.14, "HSE06-D3(BJ)": 0.12, "ωB97M-V": 0.12, "spread": "0.05 eV (42%)"}, "vibrations": "calculated", "log10_prefactor_per_second_at_250_C": 14.4}}}, "inhibitor_on_the_clean_surfaces": {"Cu(111)": {"cell": "0.88 nm², 64 atoms before the gas, 4×4 k-points and 510 eV", "whole_molecule": {"held_by": "1 bond between its N and the face's Cu", "shortest_distances_Å": {"its N to the face's Cu": 2.21}, "bader_charge_of_the_bound_molecule_e": 0.06, "binding_energy_eV": {"r²SCAN+rVV10": -1.18, "rev-vdW-DF2": -0.86, "optB88-vdW": -0.96, "spread": "0.32 eV (27%)"}, "vibrations": "calculated", "desorption": {"log10_prefactor_per_second_at_250_C": 17.2, "log10_rate_constant_per_second": {"r²SCAN+rVV10": [4.3, 6.8, 8.4], "rev-vdW-DF2": [8.1, 9.8, 11.0], "optB88-vdW": [6.9, 8.9, 10.2], "spread": [3.8, 3.0, 2.6]}}}, "fastest_reaction_by_r²SCAN+rVV10_at_250_C": {"equation": "aniline → NHPh* + H*, by N–H scission", "doubts": ["Some of these results are doubtful; see the notes after them."], "sort": "scission of its N–H bond", "lengths_at_its_top_Å": {"N–H, parting": 1.62}, "bader_charge_of_the_gas's_atoms_at_its_end_e": -0.78, "barrier_eV": {"r²SCAN+rVV10": 1.25, "rev-vdW-DF2": 1.4, "optB88-vdW": 1.56, "spread": "0.31 eV (25%)"}, "reaction_energy_eV": {"r²SCAN+rVV10": -0.78, "rev-vdW-DF2": -0.26, "optB88-vdW": -0.29, "spread": "0.52 eV (67%)"}, "vibrations": "calculated", "log10_prefactor_per_second_at_250_C": 12.5, "notes_on_the_results": {"doubts": ["By r²SCAN+rVV10 at 250 °C its H could return within a second, so its rate holds only if that H is carried off.", "Its reaction energy is that of a lower form of the product, to which no way was calculated."]}}, "log10_rate_of_the_fastest_reaction_per_site_per_second": {"r²SCAN+rVV10": [0.6, 1.4, 1.3], "rev-vdW-DF2": [-3.9, -3.1, -2.5], "optB88-vdW": [-4.7, -3.7, -3.0], "spread": [5.3, 5.1, 4.3]}, "other_reactions": [{"equation": "aniline → C₆H₆N* + H*, by C–H scission", "r²SCAN+rVV10": {"reaction_energy_eV": -0.48}}]}, "SiO₂": {"cell": "1.45 nm², 101 atoms before the gas, 1×1 k-points and 540 eV", "whole_molecule": {"held_by": "1 hydrogen bond between its N and the face's H", "shortest_distances_Å": {"its N to the face's H": 1.73}, "bader_charge_of_the_bound_molecule_e": 0.11, "binding_energy_eV": {"r²SCAN+rVV10": -1.13, "rev-vdW-DF2": -1.03, "optB88-vdW": -1.3, "HSE06-D3(BJ)": -1.16, "ωB97M-V": -1.17, "spread": "0.27 eV (24%)"}, "vibrations": "calculated", "desorption": {"log10_prefactor_per_second_at_250_C": 17.4, "log10_rate_constant_per_second": {"r²SCAN+rVV10": [5.1, 7.5, 9.0], "rev-vdW-DF2": [6.3, 8.5, 9.9], "optB88-vdW": [3.1, 5.8, 7.7], "HSE06-D3(BJ)": [4.7, 7.2, 8.8], "ωB97M-V": [4.7, 7.1, 8.7], "spread": [3.2, 2.7, 2.2]}}}, "fastest_reaction_by_r²SCAN+rVV10_at_250_C": {"equation": "OH* + aniline → NHPh* + H₂O", "doubts": ["Some of these results are doubtful; see the notes after them."], "sort": "condensation of its N–H with the face's O–H group", "lengths_at_its_top_Å": {"N–H, parting": 1.34, "O–H, parting": 1.34, "Si–N, forming": 1.85, "H–O, forming": 1.18}, "barrier_eV": {"r²SCAN+rVV10": 1.66, "rev-vdW-DF2": 1.54, "optB88-vdW": 1.68, "HSE06-D3(BJ)": 1.67, "ωB97M-V": 1.8, "spread": "0.26 eV (16%)"}, "desorption_barrier_of_the_by_product_eV": {"r²SCAN+rVV10": 0.5, "rev-vdW-DF2": 0.38, "optB88-vdW": 0.46, "HSE06-D3(BJ)": 0.39, "ωB97M-V": 0.47, "spread": "0.12 eV (24%)"}, "vibrations": "calculated", "log10_prefactor_per_second_at_250_C": 11.8, "notes_on_the_results": {"doubts": ["An approximate top stands in for its transition state, so its rate is rough.", "Its top is a saddle that a separate search of ours found, and wasn't converged again here."]}}, "log10_rate_of_the_fastest_reaction_per_site_per_second": {"r²SCAN+rVV10": [-6.4, -4.9, -4.1], "rev-vdW-DF2": [-5.8, -4.7, -4.0], "optB88-vdW": [-6.5, -3.6, -3.0], "HSE06-D3(BJ)": [-6.5, -4.7, -4.0], "ωB97M-V": [-8.1, -5.9, -5.0], "spread": [2.3, 2.3, 2.0]}, "other_reactions": [{"equation": "aniline → NHPh* + H*, by N–H scission, opening one of the face's Si–O bonds", "r²SCAN+rVV10": {"reaction_energy_eV": -0.46}, "notes_on_the_results": {"doubts": ["At 250 °C its product mostly falls back."]}}]}}, "inhibitor_layers": {"Cu(111)": {"form": "a layer of C₆H₆N from aniline, held by N–Cu bonds (aniline → C₆H₆N* + ½ H₂)", "height_Å": 6.4, "bonds_to_the_face": {"N–Cu": {"for_each_molecule": 2.0, "mean_Å": 2.04}}, "share_of_the_face_hidden_from_above": 1.0, "widest_opening_from_above_Å": 0.1, "widest_opening_with_one_missing_Å": 1.8, "energy_of_adding_the_first_eV": {"r²SCAN+rVV10": -0.46, "rev-vdW-DF2": -0.1, "optB88-vdW": -0.18, "spread": "0.36 eV (78%)"}, "notes_on_the_results": {"doubts": ["At 200 °C, with the inhibitor at 100 Pa and what it gives off at 0.1 Pa, this layer's free energy is about 1.2 eV a cell above that of the clean face, by r²SCAN+rVV10 and a lone molecule's thermal terms. So it would fill only with more of the inhibitor, or less of that gas."]}}, "SiO₂": {"form": "a layer of C₆H₆N from aniline, held by N–Si bonds, in place of some of the face's OH (aniline + OH* → C₆H₆N* + H₂O)", "molecules_in_the_cell": 5, "molecules_per_nm2": 3.4, "height_Å": 3.9, "bonds_to_the_face": {"N–Si": {"mean_Å": 1.7}}, "hydrogen_bonds": {"the face's O–H to its N": {"for_each_molecule": 0.2, "mean_Å": 1.78}, "its N–H to the face's O": {"for_each_molecule": 0.2, "mean_Å": 2.17}}, "share_of_the_face_hidden_from_above": 0.81, "widest_opening_from_above_Å": 3.2, "widest_opening_with_one_missing_Å": 4.3, "energy_of_adding_the_first_eV": {"r²SCAN+rVV10": 0.11, "rev-vdW-DF2": 0.12, "optB88-vdW": -0.07, "HSE06-D3(BJ)": -0.05, "ωB97M-V": 0.0, "spread": "0.19 eV (173%)"}, "notes_on_the_results": {"doubts": ["By r²SCAN+rVV10 this form wouldn't be taken up in 100 s at 100 Pa and then stay for a second, between 100 and 300 °C, so the layer may not form.", "At 200 °C, with the inhibitor at 100 Pa and what it gives off at 0.1 Pa, this layer's free energy is about 0.4 eV a cell above that of a layer of 1 molecule, by r²SCAN+rVV10 and a lone molecule's thermal terms. So it would fill only with more of the inhibitor, or less of that gas."]}}}, "precursor_on_a_full_layer": {"Cu(111)": {"note": "These take the layer as given, though r²SCAN+rVV10 doesn't show it to stay at 350 °C.", "cell": "1.48 nm², with 212 atoms in the slab and its layer, 2×2 k-points and a cutoff of 540 eV", "not_searched": ["No attack on the inhibitor was searched, since none of the usual sorts suits it and this precursor.", "The clean face's reaction Co(CO)₃(NO) → O* + C₃CoNO₃* wasn't searched here."], "whole_molecule": {"held_by": "no bond or hydrogen bond, going by distances", "shortest_distances_Å": {"its O to an inhibitor's H": 2.66}, "height_of_its_Co_above_the_undisturbed_layer's_highest_heavy_atom_Å": 4.0, "bader_charge_of_the_bound_molecule_e": -0.01, "binding_energy_eV": {"r²SCAN+rVV10": -0.29, "rev-vdW-DF2": -0.25, "optB88-vdW": -0.39, "spread": "0.14 eV (48%)"}, "vibrations": "estimated", "desorption": {"log10_rate_constant_per_second": {"r²SCAN+rVV10": ["at once", "at once", "at once"], "rev-vdW-DF2": ["at once", "at once", "at once"], "optB88-vdW": ["at once", "at once", "at once"]}}}, "fastest_reaction_by_r²SCAN+rVV10_at_250_C": {"equation": "Co(CO)₃(NO) → Co(CO)₂(NO)* + CO*", "doubts": ["Some of these results are doubtful; see the notes after them."], "sort": "scission of its Co–CO bond", "lengths_at_its_top_Å": {"Co–C, parting": 2.95}, "vibrations": "from the clean face and estimated", "log10_prefactor_per_second_at_250_C": 12.5, "notes_on_the_results": {"doubts": ["By r²SCAN+rVV10 at 250 °C its product mostly falls back, so its rate rests on the assumed further step, and would be higher if that is quicker.", "Its saddle wasn't followed down to the reactants and the products.", "The search drew one of the face's own Cu atoms 6.3 Å up, and the energies include that. No barrier to that was calculated.", "The search drew one of the face's own Cu atoms 6.3 Å up in the products, and the energies include that. No barrier to that was calculated."]}}}, "SiO₂": "It wasn't calculated, since this layer isn't shown to stay at any of these temperatures, by any of the methods."}, "precursor_on_a_layer_with_one_molecule_missing": {"Cu(111)": {"note": "These take the layer as given, though r²SCAN+rVV10 doesn't show it to stay at 350 °C.", "cell": "1.48 nm², with 199 atoms in the slab and its layer, 2×2 k-points and a cutoff of 540 eV", "not_searched": ["No attack on the inhibitor was searched, since none of the usual sorts suits it and this precursor.", "The clean face's reaction Co(CO)₃(NO) → O* + C₃CoNO₃* wasn't searched here."], "whole_molecule": {"held_by": "no bond or hydrogen bond, going by distances", "shortest_distances_Å": {"its C to an inhibitor's H": 2.73}, "height_of_its_Co_above_the_undisturbed_layer's_highest_heavy_atom_Å": 3.8, "bader_charge_of_the_bound_molecule_e": -0.01, "binding_energy_eV": {"r²SCAN+rVV10": -0.26, "rev-vdW-DF2": -0.24, "optB88-vdW": -0.39, "spread": "0.15 eV (58%)"}, "vibrations": "estimated", "desorption": {"log10_rate_constant_per_second": {"r²SCAN+rVV10": ["at once", "at once", "at once"], "rev-vdW-DF2": ["at once", "at once", "at once"], "optB88-vdW": ["at once", "at once", "at once"]}}}, "fastest_reaction_by_r²SCAN+rVV10_at_250_C": {"equation": "Co(CO)₃(NO) → Co(CO)₂(NO)* + CO*", "doubts": ["Some of these results are doubtful; see the notes after them."], "sort": "scission of its Co–CO bond", "lengths_at_its_top_Å": {"Co–C, parting": 2.42}, "barrier_eV": {"r²SCAN+rVV10": 1.21, "rev-vdW-DF2": 1.8, "optB88-vdW": 1.87, "spread": "0.66 eV (55%)"}, "top_eV": {"r²SCAN+rVV10": 0.95, "rev-vdW-DF2": 1.55, "optB88-vdW": 1.48, "spread": "0.60 eV (63%)"}, "reaction_energy_eV": {"r²SCAN+rVV10": 0.7, "rev-vdW-DF2": 1.32, "optB88-vdW": 1.25, "spread": "0.62 eV (89%)"}, "vibrations": "from the clean face and estimated", "log10_prefactor_per_second_at_250_C": 12.5, "notes_on_the_results": {"doubts": ["By r²SCAN+rVV10 at 250 °C its product mostly falls back, so its rate rests on the assumed further step, and would be higher if that is quicker, as when its parts move apart on the metal or one of them desorbs."]}}}, "SiO₂": "It wasn't calculated, since this layer isn't shown to stay at any of these temperatures, by any of the methods."}, "comparison": {"about": "These are calculated steps on ideal slabs, and no forecast of whether or where a film grows, even where the methods agree. A rule that we built on such steps called 22 of 50 published cases of selective deposition rightly (44%), where always saying “no selectivity” gets 25. What follows comes from the same states as the rates above. The precursor's uptake is how often an empty site gains it for at least a second. Where the bound molecule stays that long, every collision is assumed to count, less any that a calculated saddle before that state turns back. Otherwise it's the collisions times the chance of its likeliest reaction that leaves its central atom there. It has a range where a product can fall back or carry that atom off, or where the whole molecule, if it ignored its neighbours, would fill most sites but leaves within a second, as the further step that uses that state up takes a second or no time. Where r²SCAN+rVV10 has a by-product leave within that second, its calculated exit is the further step, and gives no range. By our own criterion the inhibitor stays where a lone molecule takes the layer's form within 100 s at 100 Pa, and then can't return to the gas within a second. A form that loses an H to a metal, or an acidic one to a bare metallic nitride's N or a metal's adsorbed O (whose hop to the metal is assumed), stays instead unless it's over 0.2 eV uphill in free energy, with that H adsorbed or gone as H₂ at 0.1 Pa, and always where we lack the H's energy. The layer is then taken to be complete, unless heat removes one of its molecules, or takes one over the top of a scission on a metal (other than a β hydrogen's), within a second, which may only thin it, and the precursor then has no rate. Nor has it where a form that wouldn't last crosses such a top, or loses one of two fragments other than H, sooner than it returns to the gas. Otherwise, where no form stays the surface is taken to be clean, though a few molecules may still break there, and where only another form does, whose layer wasn't calculated, the precursor has no rate. A layer is full by our own cut-off on what a further molecule gains, and a missing molecule's site is as it was before the inhibitor came. Further bonds, cross-links and reactions of a molecule's leftover ligands are left out, and only a few sorts of loss were searched. A form that has given off a by-product is assumed not to return, though on a hydroxylated oxide it might, by taking a neighbouring OH's proton.", "the_inhibitor's_fate": {"Cu(111)": {"note": "These leave out its decomposition, which has no calculated rate.", "r²SCAN+rVV10": ["stays but may not fill its layer", "stays only if its by-product can't return", "doesn't stay"], "rev-vdW-DF2": ["doesn't stay", "doesn't stay", "doesn't stay"], "optB88-vdW": ["doesn't stay", "doesn't stay", "doesn't stay"]}, "SiO₂": {"r²SCAN+rVV10": ["reacts too slowly to stay", "reacts too slowly to stay", "reacts too slowly to stay"], "rev-vdW-DF2": ["reacts too slowly to stay", "reacts too slowly to stay", "reacts too slowly to stay"], "optB88-vdW": ["reacts too slowly to stay", "reacts too slowly to stay", "reacts too slowly to stay"], "HSE06-D3(BJ)": ["reacts too slowly to stay", "reacts too slowly to stay", "reacts too slowly to stay"], "ωB97M-V": ["reacts too slowly to stay", "reacts too slowly to stay", "reacts too slowly to stay"]}}, "log10_of_the_precursor's_uptake_on_Cu(111)_over_that_on_SiO₂": {"without the inhibitor": {"r²SCAN+rVV10": [14.7, "11.2 to 12.6", "8.7 to 11.0"], "rev-vdW-DF2": ["11.2 to 14.9", "6.4 to 12.0", "3.2 to 10.0"], "optB88-vdW": ["7.3 to 10.7", "3.3 to 8.8", "0.5 to 7.2"], "spread": [7.4, 7.9, 8.2]}}, "at_250_C": {"the inhibitor": "By r²SCAN+rVV10, on Cu(111) the inhibitor stays only if its by-product can't return, and on SiO₂ it reacts too slowly to stay. On Cu(111) the layer's form lasts only if the H that it loses is carried off. On Cu(111) the full layer's free energy is about 1.7 eV a cell above that of the clean face, with its by-product at 0.1 Pa, so it may not fill. On Cu(111) no rate is given for the layer's loss by heat or H₂. On SiO₂ the inhibitor would react in about 10^4.9 s, so a longer dose or a slightly lower barrier would leave some of it. On SiO₂ the inhibitor's own barrier is rough, as its top is no saddle. By rev-vdW-DF2 and optB88-vdW, on Cu(111) it doesn't stay.", "without the inhibitor": "By r²SCAN+rVV10, on Cu(111) the precursor is taken up by reacting (Co(CO)₃(NO) → O* + C₃CoNO₃*), at about 10^3 s⁻¹, or at about 10^4 s⁻¹ if the product of another path (Co(CO)₃(NO) → Co(CO)₂(NO)* + CO*), which can fall back, is used up at once. On SiO₂ the precursor is taken up by reacting (Co(CO)₃(NO) → Co(CO)₂(NO)* + CO), at about 10^-8 s⁻¹. Its calculated uptake is at least tenfold faster on Cu(111) by all 3 methods."}}, "run_times": {"about": "Measured hours of all the calculations that this pair draws on, most of which other records share. A card is a GPU.", "programs": ["dft", "dft", "PET-MAD-S 1.6.0", "dft-python", "simple-dftd3 1.7"], "r²SCAN+rVV10": {"core_hours": 1541.58}, "rev-vdW-DF2": {"core_hours": 198.61}, "optB88-vdW": {"core_hours": 215.16}, "HSE06-D3(BJ)": {"core_hours": 20.59, "card_hours": 0.09}, "ωB97M-V": {"core_hours": 117.88, "card_hours": 0.16}, "searches, and other runs": {"core_hours": 862.74, "card_hours": 0.24}}}